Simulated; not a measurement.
{"formula": "RbK2TeF", "space_group": "P4/mmm", "property": "spin–orbit splittings at the band edges", "method": {"name": "r²SCAN with spin–orbit coupling", "program": "dft", "known_error": "In our tests on 11 semiconductors with no atom heavier than tellurium, r²SCAN's split-off energies were typically 5% under the measured ones (in Carrier and Wei, arXiv:cond-mat/0403409), while its gaps are usually too narrow, and its spin splittings have had only one test against measurement (Sakano et al., arXiv:1205.3005)."}, "notes": ["The bands, and so the gap, were made self-consistent with spin–orbit coupling, with no atom moved.", "The crystal has an inversion, which with time reversal keeps every level twofold, so no band's spins are split.", "The remaining notes are on the crystal's structure and ground state.", "The gap in r²SCAN+rVV10 is typically 20 to 30% too narrow, by our tests.", "With spin–orbit coupling a gap in r²SCAN+rVV10 is usually too narrow, so it needn't be nearer the real one than the gap without."], "values": {"r²SCAN_gap_without_the_coupling_eV": 2.97, "r²SCAN_gap_with_the_coupling_eV": 2.75, "valence_top_at": "Γ", "conduction_bottom_at": "Γ", "valence_split_off_energy_eV": 0.69, "valence_spin_splitting_meV": 0, "valence_spin_splitting_coefficient_α_eV_Å": 0, "conduction_spin_splitting_meV": 0, "conduction_spin_splitting_coefficient_α_eV_Å": 0}, "structure": {"cell": {"a": 5.275, "c": 5.377}, "sites": [["Rb", "1a", 0, 0, 0], ["K", "2e", 0, 0.5, 0.5], ["Te", "1c", 0.5, 0.5, 0], ["F", "1b", 0, 0, 0.5]], "relaxed_in": "r²SCAN+rVV10", "starting_structure": "a calculated one from the Alexandria database"}, "ground_state": {"method": "r²SCAN+rVV10", "program": "dft", "energy_above_hull_meV_per_atom": 10, "magnetic_order": "none"}, "notes_on_the_results": {"notes": ["Without the coupling, the valence edge at Γ has three levels within 155 meV. With it, the second pair of levels there lies 114 meV lower than the first, and the third 760 meV lower. That fits one threefold level which the crystal field has split, with a split-off energy of 691 meV, though the levels' orbitals weren't examined.", "Without the coupling, the conduction edge isn't a threefold level that lies clear of the other bands, so it gets no split-off energy."]}, "run_times": {"this_property": ["r²SCAN single point, 2 runs (5 atoms): 6 s (54 k-points) and 9 s (250 k-points) on 4 vCPUs (Intel Xeon).", "r²SCAN single point with band energies, 2 runs (5 atoms, 54 k-points): 7 s (bands at 3 k-points) and 13 s (bands at 58 k-points) on 4 vCPUs (Intel Xeon).", "r²SCAN+SOC single point with band energies (5 atoms, 54 k-points, with a search for the band edges over many further k-points): 6 s on 16 vCPUs (Intel Xeon).", "Together these used 3.9 vCPU-minutes."]}}